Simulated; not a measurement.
{"formula": "La2PdAu3Ge4", "space_group": "P4mm", "property": "optical response and colour of a metal", "method": {"name": "r²SCAN", "program": "dft", "known_error": "In our tests on 21 metals, its reflectance near 633 nm missed the measured one by 4 percentage points in the median, but by 19 to 28 in copper, TiN and AuAl₂, and in an earlier test by 38 in VN."}, "notes": ["The spectrum is that of independent particles, without local fields or spin–orbit coupling. The free electrons' damping isn't calculated, but taken as 0.1 eV. The transitions between bands are smeared by 0.1 eV, and their lifetimes, which would smooth peaks and dips, are left out.", "A reflectance is a flat surface's at normal incidence, and the colour is that of its mirror reflection in daylight. They and ε are means over polarisations. The film is free-standing and has that mean ε, and the sunlight is AM1.5G. The sphere is far smaller than the wavelength, and a value for a range is a mean over photon energy.", "r²SCAN puts the filled d bands of Au too high, so any transitions from them begin too low, in a true metal by some tenths of an eV. r²SCAN misplaces the f levels of La, so the transitions from or to them are unreliable.", "The lowest plasmon is taken as the first energy at which ε₁ rises through zero with an ε₂ under 2, or under 5 if that zero is sharp. The strongest peak of energy loss can lie far higher. Over 8 eV ε₁ often grazes zero, so the plasmon can be many eV wide, and another zero could have counted. Its energy hasn't been tested against measurement."], "values": {"unscreened_plasma_energy_of_free_electrons_eV": 4.45, "least_unscreened_plasma_energy_over_polarisations_eV": 3.27, "polarisation_of_plasmon_and_onset": "across c", "lowest_plasmon_eV": 12.77, "interband_onset_eV": null, "reflectance_percent": {"450 nm": 51, "550 nm": 53, "633 nm": 50, "650 nm": 50}, "permittivity_at_633_nm": {"ε1": 2.5, "ε2": 19}, "interband_ε2": {"0.5 eV": 55, "0.75 eV": 32, "1 eV": 28, "1.25 eV": 18, "1.5 eV": 17, "2 eV": 19, "3 eV": 12, "5 eV": 7.2}, "colour_CIELAB": {"L*": 77, "a*": -2, "b*": 1, "C*": 2}, "sunlight_absorbed_by_an_opaque_piece_percent": 42, "daylight_through_a_10_nm_film_percent": 24, "width_of_hyperbolic_range_eV": 0.0, "absorption_of_a_small_sphere_in_water_um2_per_um3": {"400 to 700 nm": 16, "700 to 1350 nm": 7.1}, "mean_interband_ε2_from_800_to_2500_nm": 27}, "structure": {"cell": {"a": 4.459, "c": 10.365}, "sites": [["La", "1a", 0, 0, 0], ["La", "1b", 0.5, 0.5, 0.4947], ["Pd", "1a", 0, 0, 0.3634], ["Au", "1b", 0.5, 0.5, 0.1179], ["Au", "2c", 0.5, 0, 0.743], ["Ge", "1a", 0, 0, 0.6016], ["Ge", "1b", 0.5, 0.5, 0.8771], ["Ge", "2c", 0.5, 0, 0.2515]], "relaxed_in": "r²SCAN", "starting_structure": "a calculated one, made by putting other elements into a structure from the Materials Project or the Crystallography Open Database and relaxing it with the learned potential PET-OMat"}, "ground_state": {"method": "r²SCAN", "program": "dft", "energy_above_hull_meV_per_atom": 0, "magnetic_order": "none"}, "notes_on_the_results": {"notes": ["The free electrons' plasma energy is 4.45 eV (4.9 across c and 3.3 along c). The plasmon is given for light polarised across c, where the crystal conducts best. That polarisation's ε₁ first rises through zero at 1.49 eV, but with an ε₂ of 17 that is too damped to count as a plasmon. The lowest zero that is sharp, or has little loss, is the plasmon at 12.77 eV.", "For light polarised across c, the ε₂ of the transitions between bands is already over 1 at 0.3 eV, the lowest energy that is looked at, so no onset is given. A clear window, in which it stays under 1 just above the plasmon, is looked for only where the plasmon lies under 5 eV.", "At 633 nm, depending on the polarisation, it reflects 52% across c and 47% along c, a contrast of 5 points.", "The absorption of a small sphere of it in water has no strong, clear peak between 0.5 and 5 eV, but rises to 65 μm² per μm³ by 5 eV. The sphere's plasmon needs ε₁ near −3.5 and a small ε₂.", "From 2.15 eV to 3.44 eV, ε₁ is negative for one polarisation and positive for another, and that is the widest of several such stretches. But to count as hyperbolic it has to be larger in size than ε₂ in both, and no such range is 0.05 eV wide. Within that stretch it comes nearest at 2.29 eV, where ε is −2.0 + 19i across c and 1.6 + 16i along c."]}, "run_times": {"this_property": ["r²SCAN single point with independent-particle optics (10 atoms, 294 k-points, 147-point k-mesh for the optics, 167 bands, k·p interpolation between the k-points): 1.9 min on 4 vCPUs (AMD EPYC)."]}}